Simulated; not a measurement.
{"formula": "BaMgInSn2", "space_group": "I-4m2", "property": "Mössbauer parameters", "of": {"nucleus": "119Sn"}, "method": {"name": "r²SCAN", "program": "dft", "known_error": "In our tests its isomer shifts missed 27 measured ones by 0.12 mm/s on average, and its splittings were typically a quarter off, and too large for tin(II)."}, "notes": ["The parameters are for atoms at rest. Velocities are for the γ ray of 23.87 keV. The splitting has the sign of eQVzz, for the excited level's tabulated quadrupole moment Q of −132 mb (Stone, IAEA, INDC(NDS)-0833, 2021).", "The isomer shift is against CaSnO₃ or SnO₂, from the density at the nucleus by a straight line that is fitted to the measured shifts of 27 sites. How well it ranks similar crystals hasn't been tested.", "Spin–orbit coupling is left out, which can move the gradients at and beside In and Sn. In our tests it moved some heavy elements' by next to nothing, and Bi's in Bi₂Se₃ by over half.", "The remaining notes are on the crystal's structure and ground state.", "r²SCAN puts grey tin, the reference for Sn, about 0.1 eV per atom too far below white tin, the metal (against the real difference in Mehl et al., arXiv:2010.07168). So a metal's formation energy can be about 0.1 eV too high for each Sn atom, as our fit to measured intermetallics also finds, with a wide scatter. That changes its energy above the hull only where elemental Sn is a competing phase."], "structure": {"cell": {"a": 4.786, "c": 13.26}, "sites": [["Ba", "2a", 0, 0, 0], ["Mg", "2c", 0, 0.5, 0.25], ["In", "2d", 0, 0.5, 0.75], ["Sn", "4e", 0, 0, 0.384]], "relaxed_in": "r²SCAN", "starting_structure": "a calculated one from the Alexandria database"}, "values": {"sites": {"Sn": {"isomer_shift_mm_per_s": 2.21, "quadrupole_splitting_mm_per_s": 1.57, "Vzz_1e21_V_per_m2": -18.1, "asymmetry": 0.53, "Vzz_axis": "at right angles to c"}}}, "ground_state": {"method": "r²SCAN", "program": "dft", "energy_above_hull_meV_per_atom": 21, "magnetic_order": "none"}, "notes_on_the_results": {"notes": ["By Löwdin's projections, Sn's valence shell holds 1.47 s and 3.09 p electrons, of which the p orbital along the axis of Vzz holds 1.27 electrons, and the two across it 0.91 each on average. These counts move charge from anions to cations, so they compare only between sites with like neighbours, and to about 0.03 electron. In our tests such counts followed large changes of a gradient, but not always those of about 10%. In a few test crystals an s electron was worth about +3.6 mm/s of shift, and a p electron −0.4."]}, "run_times": {"this_property": ["r²SCAN single point with electric field gradients (5 atoms, 3,087 k-points): 10 s on 16 vCPUs (AMD EPYC).", "r²SCAN single point with electric field gradients (5 atoms, 1,200 k-points): 21 s on 4 vCPUs (AMD EPYC).", "r²SCAN single point (5 atoms, 576 k-points): 17 s on 4 vCPUs (AMD EPYC).", "Together these used 5.2 vCPU-minutes."]}}